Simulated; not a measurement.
{"formula": "LiNb3O8", "space_group": "P2_1/c", "property": "the electronic and static permittivities, Born charges and optical vibrations at Γ", "method": {"name": "the dielectric response, starting from the crystal as relaxed in LDA", "program": "our DFT code", "run_in": "LDA", "as_run": ["Our DFT code calculated the response to a field and the vibrations at Γ by perturbation theory in LDA, for the relaxed crystal. The k-mesh may be coarse for the vibrations. It wasn't refined further, since a small error in their forces would change the static permittivity by under 4%."], "by_quantity": ["birefringence: LDA, of the electrons alone, at long wavelengths; in size", "refractive index: LDA, of the electrons alone, at long wavelengths"], "in_general": "Perturbation theory gives the electronic permittivity and, except in most magnets, the Born charges. Where it can't take the ground state's functional, another stands in. Harmonic vibrations give the ions' part. Against measurements, r²SCAN's electronic permittivity was typically 5% off (HSE06's 2%), at worst 31% high or 66% low, and the top frequency 3%. Across 120 crystals, r²SCAN's static permittivity was typically 4% off below 20, and 21% above. Our DFT code gives the electrons' response and force constants. A repeat uses VASP. Our own scripts take slopes where runs give only forces or Berry phases, impose symmetry and sum rules, find the modes, and apply Gonze and Lee's formulas."}, "notes": ["Our DFT code calculated the response to a field and the vibrations at Γ by perturbation theory in LDA, for the relaxed crystal. The k-mesh may be coarse for the vibrations. It wasn't refined further, since a small error in their forces would change the static permittivity by under 4%."], "structure": {"cell": {"a": 7.38, "b": 4.968, "c": 15.104, "beta": 107.55}, "sites": [["Li", "4e", 0.245, 0.2443, 0.0814], ["Nb", "4e", 0.018, 0.7456, 0.1639], ["Nb", "4e", 0.2498, 0.7488, 0.4253], ["Nb", "4e", 0.4921, 0.2392, 0.3317], ["O", "4e", 0.0048, 0.0703, 0.0985], ["O", "4e", 0.0866, 0.5814, 0.785], ["O", "4e", 0.1483, 0.0738, 0.4528], ["O", "4e", 0.2383, 0.5964, 0.1551], ["O", "4e", 0.274, 0.0789, 0.8452], ["O", "4e", 0.3534, 0.6003, 0.5403], ["O", "4e", 0.4131, 0.0712, 0.2161], ["O", "4e", 0.4618, 0.5766, 0.8998]], "relaxed_in": "LDA", "starting_structure": "a measured one from the Crystallography Open Database"}, "values": {"electronic_permittivity": 5.77, "static_permittivity": 33.5, "refractive_index": 2.401, "birefringence": 0.098, "lowest_optical_vibration_at_Γ_in_cm⁻¹": 59, "highest_vibration_at_Γ_without_the_longitudinal_shift_in_cm⁻¹": 901, "highest_vibration_at_Γ_with_the_longitudinal_shift_in_cm⁻¹": 910}, "notes_on_the_results": {"notes": ["Electronic permittivity ε∞, with the ions held: 5.98 along b, and from 5.51 to 5.80 in the plane of a and c, with a mean of 5.77. Well below the gap and above the vibrations, the mean gives a refractive index of 2.401, and the birefringence is 0.098.", "Born charges in e, as means over directions, with their range over an element's sites: Li +1.35, Nb +6.31 to +7.62, O −2.88 to −2.47.", "Static permittivity, with the ions free and the cell held: 36.4 along b, and from 25.3 to 38.8 in the plane of a and c, with a mean of 33.5. Of the 27.7 that the ions add to the mean, 2.34 comes from the vibration at 230 cm⁻¹ (kinetic energy 57% O, 27% Nb and 16% Li). The lowest vibration that adds 0.1 or more is at 83 cm⁻¹ (84% Nb and 14% O), and adds 1.98. The polar vibrations' mean frequency, weighted by what each adds and taken over inverse squares, is 189 cm⁻¹.", "Optical vibrations at Γ, without the longitudinal shift, run from 59 to 901 cm⁻¹, and number 141. The lowest one's kinetic energy is 77% Nb and 22% O, and the highest one's 96% O. With the field that a long polar wave brings, the highest frequency in any direction is 910 cm⁻¹."]}, "run_times": {"this_calculation": ["Our DFT code, LDA DFPT Γ-point phonons, permittivity and Born charges with their ground state (48 atoms, 18 k-points, 18-point k-mesh for the density and further k-points of its own for the field's response): 2.1 min on 16 vCPUs (AMD EPYC)."]}}